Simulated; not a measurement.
{"formula": "Ce2Ru2Pb", "space_group": "Cmmm", "property": "optical response and colour of a metal", "method": {"name": "r²SCAN", "program": "dft", "known_error": "In our tests on 21 metals, its reflectance near 633 nm missed the measured one by 4 percentage points in the median, but by 19 to 28 in copper, TiN and AuAl₂, and in an earlier test by 38 in VN."}, "notes": ["The spectrum is that of independent particles, without local fields or spin–orbit coupling. The free electrons' damping isn't calculated, but taken as 0.1 eV. The transitions between bands are smeared by 0.1 eV, and their lifetimes, which would smooth peaks and dips, are left out.", "A reflectance is a flat surface's at normal incidence, and the colour is that of its mirror reflection in daylight. They and ε are means over polarisations. The film is free-standing and has that mean ε, and the sunlight is AM1.5G. The sphere is far smaller than the wavelength, and a value for a range is a mean over photon energy. The dip is the lowest clear local minimum from 390 to 750 nm, and its place is only rough.", "Correlation, which makes the electrons of a narrow f band heavier, is left out, so the real plasma energies are probably lower. r²SCAN misplaces the f levels of Ce, so the transitions from or to them are unreliable.", "The lowest plasmon is taken as the first energy at which ε₁ rises through zero with an ε₂ under 2, or under 5 if that zero is sharp. The strongest peak of energy loss can lie far higher. Over 8 eV ε₁ often grazes zero, so the plasmon can be many eV wide, and another zero could have counted. Its energy hasn't been tested against measurement.", "The remaining notes are on the crystal's structure and ground state.", "r²SCAN leaves the 4f electron of trivalent Ce at the Fermi level, which can make an insulator a metal. A partly filled 4f shell has several states in r²SCAN, and a calculation can end in one that is up to 0.1 eV per atom above the lowest."], "structure": {"cell": {"a": 3.811, "b": 15.778, "c": 3.737}, "sites": [["Ce", "4i", 0, 0.1488, 0], ["Ru", "4j", 0, 0.3227, 0.5], ["Pb", "2c", 0.5, 0, 0.5]], "relaxed_in": "r²SCAN", "starting_structure": "a calculated one from the Alexandria database"}, "values": {"unscreened_plasma_energy_of_free_electrons_eV": 3.06, "least_unscreened_plasma_energy_over_polarisations_eV": 1.73, "polarisation_of_plasmon_and_onset": "along c", "lowest_plasmon_eV": 13.8, "interband_onset_eV": null, "reflectance_percent": {"450 nm": 56, "550 nm": 58, "633 nm": 60, "650 nm": 60}, "permittivity_at_633_nm": {"ε1": 1.2, "ε2": 33}, "dip_in_reflectance": {"wavelength_nm": 500, "reflectance_percent": 54}, "interband_ε2": {"0.5 eV": 53, "0.75 eV": 34, "1 eV": 32, "1.25 eV": 35, "1.5 eV": 38, "2 eV": 32, "3 eV": 23, "5 eV": 10}, "colour_CIELAB": {"L*": 81, "a*": 2, "b*": 2, "C*": 3}, "sunlight_absorbed_by_an_opaque_piece_percent": 41, "daylight_through_a_10_nm_film_percent": 16, "width_of_hyperbolic_range_eV": 0.0, "absorption_of_a_small_sphere_in_water_um2_per_um3": {"400 to 700 nm": 9.9, "700 to 1350 nm": 3.2}, "mean_interband_ε2_from_800_to_2500_nm": 36}, "ground_state": {"method": "r²SCAN", "program": "dft", "energy_above_hull_meV_per_atom": 22, "magnetic_order": "none"}, "notes_on_the_results": {"notes": ["The free electrons' plasma energy is 3.06 eV (3.4 along a, 1.7 along b and 3.7 along c). The plasmon is given for light polarised along c, where the crystal conducts best. That polarisation's ε₁ first rises through zero at 0.80 eV, but with an ε₂ of 31 that is too damped to count as a plasmon. The lowest zero that is sharp, or has little loss, is the plasmon at 13.80 eV.", "For light polarised along c, the ε₂ of the transitions between bands is already over 1 at 0.3 eV, the lowest energy that is looked at, so no onset is given. A clear window, in which it stays under 1 just above the plasmon, is looked for only where the plasmon lies under 5 eV.", "At 633 nm, by axis, ε is 4.2 + 35i along a, 3.4 + 23i along b and −4.1 + 41i along c. Depending on the polarisation, it reflects 61% along a, 54% along b and 66% along c, a contrast of 12 points.", "The absorption of a small sphere of it in water has no strong, clear peak between 0.5 and 5 eV, but rises to 46 μm² per μm³ by 5 eV. The sphere's plasmon needs ε₁ near −3.5 and a small ε₂.", "From 2.66 eV to 3.42 eV, ε₁ is negative for one polarisation and positive for another, and that is the widest of several such stretches. But to count as hyperbolic it has to be larger in size than ε₂ in both, and no such range is 0.05 eV wide. Within that stretch it comes nearest at 2.92 eV, where ε is −3.8 + 29i along a, 2.7 + 17i along b and −5.5 + 27i along c."]}, "run_times": {"this_property": ["r²SCAN single point with independent-particle optics (5 atoms, 512 k-points, 256-point k-mesh for the optics, 104 bands, k·p interpolation between the k-points): 96 s on 4 vCPUs (Intel Xeon)."]}}